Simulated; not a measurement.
{"material": "Al₀.₅Ga₀.₅N/Al₀.₁₂₅Ga₀.₈₇₅N on GaN(0001)", "family": "junctions of wurtzite nitrides and oxides", "design": {"substrate": "GaN", "face": "0001", "first": "Al0.5Ga0.5N", "second": "Al0.125Ga0.875N"}, "junction": "Al₀.₅Ga₀.₅N/Al₀.₁₂₅Ga₀.₈₇₅N on GaN(0001)", "substrate": "GaN", "face": "0001", "method": "VASP. Each layer is strained to the substrate's lattice and relaxed in r²SCAN+rVV10. Its band edges are HSE06's, plus the shift that spin–orbit coupling gives the valence edge in r²SCAN. A superlattice of the two, relaxed in r²SCAN, lines them up. An alloy's conduction edge is the centre of its lowest unfolded valley.", "check_against_measurements": {"summary": "Against ten measured wurtzite junctions, all with GaN or ZnO as one side, changes in the barrier for holes were worse than predicting none. That comes from ScAlN on GaN, which missed a second-hand value (Jin et al., 2020, as quoted by Lonergan et al., 2026) by 0.79 eV. Our DFT code gives the same barrier within 0.01, and the cause is unchecked. Scandium was left out of these rules after that was seen. The other nine missed by 0.07 on average, where their measured barriers average only 0.11 and none is over 0.25, so they miss the bar too. Of four barriers for electrons, two came out at about half the measured value, and one at over twice it. Larger barriers are unchecked, and the gaps weren't scored.", "properties": {"barrier for electrons": {"bar": "missed, with only four measured junctions against the six needed, which were 0.18 eV off on barriers that average 0.33", "least_change_taken_as_resolved": "0.35 eV"}, "barrier for holes": {"bar": "missed, with an error in a change of 0.25 eV, or 0.09 without one junction with scandium, where predicting no change has 0.17 and the bar is half of that", "least_change_taken_as_resolved": "0.35 eV"}}, "failed": {"barrier for holes, counting one junction with scandium, which was then left out of the family": "an error in a change of 0.25 eV, against a bar of 0.09 and 0.17 for predicting no change"}}, "limits": "The atoms are at rest and the interfaces abrupt. Each layer is taken as coherent and uniform, whether or not it could be grown so. This method's gaps are mostly too small, by up to about 0.3 eV in cubic III–V compounds, 0.5 in cubic II–VI ones and 0.9 in ZnO, so it can close a narrow gap that is really open. On this polar face the layers' polarisation gives them fields. The barriers are the steps at the interfaces, without those. An alloy's small cell can split its top valence bands without any strain, which lifts its valence edge. The small cell also mixes the valleys, so the conduction edge can lie 0.3 eV above the cell's lowest level, and is then uncertain by about 0.1. The line-up is the mean over two cuts of the alloy's cell, of which the first is shown.", "definition": "A barrier is the step in energy that a carrier meets in passing from the first layer into the second, as the mean of the superlattice's two interfaces. For electrons it is the second layer's conduction edge less the first's, and for holes the first layer's valence edge less the second's.", "barriers_eV": {"HSE06": {"electrons": -0.425, "holes": -0.229}, "HSE06 with spin–orbit coupling": {"electrons": -0.425, "holes": -0.23}}, "alignment_as_calculated": "of type I, with both carriers in the second layer, though its smaller barrier is near enough to zero for the method's error to change the type", "fields_along_0001_in_the_superlattices_layers_MV_per_cm": [1.6, -2.0], "first_layer": {"material": "Al0.5Ga0.5N", "cell": "one special quasirandom structure of 32 atoms", "unstrained_a_by_Vegards_law_A": 3.142, "mean_strain_in_plane_percent": 1.27, "strain_along_growth_axis_percent": -0.5, "mean_tensile_stress_in_plane_GPa": 6.0, "mean_bond_lengths_A": {"Al–N": 1.906, "Ga–N": 1.957}, "band_gap_eV": {"HSE06": 4.12, "HSE06 with spin–orbit coupling": 4.121}, "HSE06_valleys_above_conduction_edge_eV": {"Γ": [0.0], "U": [1.61, 1.62, 1.62], "K": [2.23], "M": [2.25, 2.27, 2.3]}, "r2SCAN_splitting_of_top_two_valence_bands_by_strain_and_the_cells_low_symmetry_eV": 0.084, "structure_before_relaxing": {"cell_A": [[6.364, 0.0, 0.0], [-3.182, 5.511, 0.0], [0.0, 0.0, 10.075]], "symbols": ["Al", "N", "Al", "N", "Ga", "N", "Ga", "N", "Al", "N", "Al", "N", "Ga", "N", "Ga", "N", "Al", "N", "Ga", "N", "Al", "N", "Ga", "N", "Ga", "N", "Al", "N", "Ga", "N", "Al", "N"], "positions_A": [[0.0, 1.837, 1.259], [0.0, 1.837, 3.149], [1.591, 0.919, 3.778], [1.591, 0.919, 0.63], [0.0, 1.837, 6.297], [0.0, 1.837, 8.186], [1.591, 0.919, 8.816], [1.591, 0.919, 5.667], [-1.591, 4.593, 1.259], [-1.591, 4.593, 3.149], [0.0, 3.674, 3.778], [0.0, 3.674, 0.63], [-1.591, 4.593, 6.297], [-1.591, 4.593, 8.186], [0.0, 3.674, 8.816], [0.0, 3.674, 5.667], [3.182, 1.837, 1.259], [3.182, 1.837, 3.149], [4.773, 0.919, 3.778], [4.773, 0.919, 0.63], [3.182, 1.837, 6.297], [3.182, 1.837, 8.186], [4.773, 0.919, 8.816], [4.773, 0.919, 5.667], [1.591, 4.593, 1.259], [1.591, 4.593, 3.149], [3.182, 3.674, 3.778], [3.182, 3.674, 0.63], [1.591, 4.593, 6.297], [1.591, 4.593, 8.186], [3.182, 3.674, 8.816], [3.182, 3.674, 5.667]]}, "structure_after_relaxing": {"cell_A": [[6.364, 0.0, 0.0], [-3.182, 5.511, 0.0], [0.0, 0.0, 10.101]], "symbols": ["Al", "N", "Al", "N", "Ga", "N", "Ga", "N", "Al", "N", "Al", "N", "Ga", "N", "Ga", "N", "Al", "N", "Ga", "N", "Al", "N", "Ga", "N", "Ga", "N", "Al", "N", "Ga", "N", "Al", "N"], "positions_A": [[0.003, 1.836, 1.266], [0.034, 1.854, 3.161], [1.595, 0.919, 3.743], [1.593, 0.917, 0.713], [0.009, 1.838, 6.275], [0.005, 1.837, 8.224], [1.597, 0.92, 8.846], [1.63, 0.937, 5.647], [-1.597, 4.591, 1.264], [-1.597, 4.592, 3.171], [-0.006, 3.673, 3.743], [-0.037, 3.654, 0.701], [-1.593, 4.594, 6.276], [-1.627, 4.577, 8.237], [-0.005, 3.676, 8.846], [-0.002, 3.676, 5.636], [3.18, 1.844, 1.257], [3.146, 1.862, 3.148], [4.768, 0.926, 3.761], [4.771, 0.96, 0.695], [3.174, 1.842, 6.285], [3.175, 1.879, 8.19], [4.765, 0.925, 8.831], [4.736, 0.938, 5.715], [1.6, 4.587, 1.256], [1.596, 4.553, 3.208], [3.188, 3.669, 3.759], [3.223, 3.651, 0.635], [1.595, 4.584, 6.285], [1.625, 4.571, 8.251], [3.185, 3.668, 8.833], [3.185, 3.631, 5.653]]}}, "second_layer": {"material": "Al0.125Ga0.875N", "cell": "one special quasirandom structure of 32 atoms", "unstrained_a_by_Vegards_law_A": 3.172, "mean_strain_in_plane_percent": 0.32, "strain_along_growth_axis_percent": -0.09, "mean_tensile_stress_in_plane_GPa": 1.6, "mean_bond_lengths_A": {"Al–N": 1.899, "Ga–N": 1.949}, "band_gap_eV": {"HSE06": 3.467, "HSE06 with spin–orbit coupling": 3.466}, "HSE06_valleys_above_conduction_edge_eV": {"Γ": [0.0], "U": [2.03, 2.03, 2.03], "K": [2.87], "M": [2.89, 2.9, 2.89]}, "r2SCAN_splitting_of_top_two_valence_bands_by_strain_and_the_cells_low_symmetry_eV": 0.006, "structure_before_relaxing": {"cell_A": [[6.364, 0.0, 0.0], [-3.182, 5.511, 0.0], [0.0, 0.0, 10.291]], "symbols": ["Al", "N", "Ga", "N", "Ga", "N", "Ga", "N", "Ga", "N", "Al", "N", "Ga", "N", "Ga", "N", "Ga", "N", "Ga", "N", "Ga", "N", "Ga", "N", "Ga", "N", "Ga", "N", "Ga", "N", "Ga", "N"], "positions_A": [[0.0, 1.837, 1.286], [0.0, 1.837, 3.216], [1.591, 0.919, 3.859], [1.591, 0.919, 0.643], [0.0, 1.837, 6.432], [0.0, 1.837, 8.361], [1.591, 0.919, 9.004], [1.591, 0.919, 5.788], [-1.591, 4.593, 1.286], [-1.591, 4.593, 3.216], [0.0, 3.674, 3.859], [0.0, 3.674, 0.643], [-1.591, 4.593, 6.432], [-1.591, 4.593, 8.361], [0.0, 3.674, 9.004], [0.0, 3.674, 5.788], [3.182, 1.837, 1.286], [3.182, 1.837, 3.216], [4.773, 0.919, 3.859], [4.773, 0.919, 0.643], [3.182, 1.837, 6.432], [3.182, 1.837, 8.361], [4.773, 0.919, 9.004], [4.773, 0.919, 5.788], [1.591, 4.593, 1.286], [1.591, 4.593, 3.216], [3.182, 3.674, 3.859], [3.182, 3.674, 0.643], [1.591, 4.593, 6.432], [1.591, 4.593, 8.361], [3.182, 3.674, 9.004], [3.182, 3.674, 5.788]]}, "structure_after_relaxing": {"cell_A": [[6.364, 0.0, 0.0], [-3.182, 5.511, 0.0], [0.0, 0.0, 10.3]], "symbols": ["Al", "N", "Ga", "N", "Ga", "N", "Ga", "N", "Ga", "N", "Al", "N", "Ga", "N", "Ga", "N", "Ga", "N", "Ga", "N", "Ga", "N", "Ga", "N", "Ga", "N", "Ga", "N", "Ga", "N", "Ga", "N"], "positions_A": [[0.0, 1.84, 1.289], [-0.0, 1.879, 3.19], [1.584, 0.922, 3.846], [1.553, 0.937, 0.676], [0.0, 1.844, 6.422], [-0.0, 1.839, 8.37], [1.587, 0.919, 9.016], [1.589, 0.919, 5.796], [-1.587, 4.592, 1.289], [-1.556, 4.574, 3.244], [-0.0, 3.668, 3.84], [0.0, 3.633, 0.67], [-1.582, 4.589, 6.421], [-1.586, 4.593, 8.376], [-0.0, 3.671, 9.018], [-0.0, 3.671, 5.739], [3.182, 1.836, 1.28], [3.182, 1.838, 3.225], [4.78, 0.922, 3.846], [4.811, 0.937, 0.676], [3.182, 1.835, 6.431], [3.182, 1.834, 8.385], [4.777, 0.919, 9.016], [4.775, 0.919, 5.796], [1.587, 4.592, 1.289], [1.556, 4.574, 3.244], [3.182, 3.676, 3.855], [3.182, 3.677, 0.654], [1.582, 4.589, 6.421], [1.586, 4.593, 8.376], [3.182, 3.676, 9.005], [3.182, 3.674, 5.805]]}}, "superlattice_before_relaxing": {"cell_A": [[6.364, 0.0, 0.0], [-3.182, 5.511, 0.0], [0.0, 0.0, 30.602]], "symbols": ["Al", "N", "Al", "N", "Ga", "N", "Ga", "N", "Al", "N", "Al", "N", "Ga", "N", "Ga", "N", "Al", "N", "Ga", "N", "Al", "N", "Ga", "N", "Ga", "N", "Al", "N", "Ga", "N", "Al", "N", "Al", "N", "Al", "N", "Al", "N", "Al", "N", "Al", "N", "Ga", "N", "Ga", "N", "Al", "N", "Al", "N", "Ga", "N", "Ga", "N", "Ga", "N", "Ga", "N", "Al", "N", "Ga", "N", "Ga", "N", "Ga", "N", "Ga", "N", "Ga", "N", "Ga", "N", "Ga", "N", "Ga", "N", "Ga", "N", "Ga", "N", "Al", "N", "Ga", "N", "Ga", "N", "Al", "N", "Ga", "N", "Ga", "N", "Ga", "N", "Ga", "N"], "positions_A": [[0.003, 1.836, 1.266], [0.034, 1.854, 3.161], [1.595, 0.919, 3.743], [1.593, 0.917, 0.713], [0.009, 1.838, 6.275], [0.005, 1.837, 8.224], [1.597, 0.92, 8.846], [1.63, 0.937, 5.647], [-1.597, 4.591, 1.264], [-1.597, 4.592, 3.171], [-0.006, 3.673, 3.743], [-0.037, 3.654, 0.701], [-1.593, 4.594, 6.276], [-1.627, 4.577, 8.237], [-0.005, 3.676, 8.846], [-0.002, 3.676, 5.636], [3.18, 1.844, 1.257], [3.146, 1.862, 3.148], [4.768, 0.926, 3.761], [4.771, 0.96, 0.695], [3.174, 1.842, 6.285], [3.175, 1.879, 8.19], [4.765, 0.925, 8.831], [4.736, 0.938, 5.715], [1.6, 4.587, 1.256], [1.596, 4.553, 3.208], [3.188, 3.669, 3.759], [3.223, 3.651, 0.635], [1.595, 4.584, 6.285], [1.625, 4.571, 8.251], [3.185, 3.668, 8.833], [3.185, 3.631, 5.653], [0.003, 1.836, 11.366], [0.034, 1.854, 13.262], [1.595, 0.919, 13.844], [1.593, 0.917, 10.814], [-1.597, 4.591, 11.365], [-1.597, 4.592, 13.272], [-0.006, 3.673, 13.844], [-0.037, 3.654, 10.802], [3.18, 1.844, 11.358], [3.146, 1.862, 13.249], [4.768, 0.926, 13.862], [4.771, 0.96, 10.796], [1.6, 4.587, 11.357], [1.596, 4.553, 13.309], [3.188, 3.669, 13.86], [3.223, 3.651, 10.735], [0.0, 1.84, 16.44], [0.0, 1.879, 18.341], [1.584, 0.922, 18.997], [1.553, 0.937, 15.827], [0.0, 1.844, 21.574], [0.0, 1.839, 23.521], [1.587, 0.919, 24.167], [1.589, 0.919, 20.947], [-1.587, 4.592, 16.441], [-1.556, 4.574, 18.396], [0.0, 3.668, 18.991], [0.0, 3.633, 15.821], [-1.582, 4.589, 21.572], [-1.586, 4.593, 23.527], [0.0, 3.671, 24.169], [0.0, 3.671, 20.89], [3.182, 1.836, 16.431], [3.182, 1.838, 18.376], [4.78, 0.922, 18.997], [4.811, 0.937, 15.827], [3.182, 1.835, 21.582], [3.182, 1.834, 23.536], [4.777, 0.919, 24.167], [4.775, 0.919, 20.947], [1.587, 4.592, 16.441], [1.556, 4.574, 18.396], [3.182, 3.676, 19.006], [3.182, 3.677, 15.806], [1.582, 4.589, 21.572], [1.586, 4.593, 23.527], [3.182, 3.676, 24.156], [3.182, 3.674, 20.956], [0.0, 1.84, 26.741], [0.0, 1.879, 28.641], [1.584, 0.922, 29.297], [1.553, 0.937, 26.127], [-1.587, 4.592, 26.741], [-1.556, 4.574, 28.696], [0.0, 3.668, 29.292], [0.0, 3.633, 26.121], [3.182, 1.836, 26.731], [3.182, 1.838, 28.677], [4.78, 0.922, 29.297], [4.811, 0.937, 26.127], [1.587, 4.592, 26.741], [1.556, 4.574, 28.696], [3.182, 3.676, 29.307], [3.182, 3.677, 26.106]]}, "superlattice_after_relaxing": {"cell_A": [[6.364, 0.0, 0.0], [-3.182, 5.511, 0.0], [0.0, 0.0, 30.602]], "symbols": ["Al", "N", "Al", "N", "Ga", "N", "Ga", "N", "Al", "N", "Al", "N", "Ga", "N", "Ga", "N", "Al", "N", "Ga", "N", "Al", "N", "Ga", "N", "Ga", "N", "Al", "N", "Ga", "N", "Al", "N", "Al", "N", "Al", "N", "Al", "N", "Al", "N", "Al", "N", "Ga", "N", "Ga", "N", "Al", "N", "Al", "N", "Ga", "N", "Ga", "N", "Ga", "N", "Ga", "N", "Al", "N", "Ga", "N", "Ga", "N", "Ga", "N", "Ga", "N", "Ga", "N", "Ga", "N", "Ga", "N", "Ga", "N", "Ga", "N", "Ga", "N", "Al", "N", "Ga", "N", "Ga", "N", "Al", "N", "Ga", "N", "Ga", "N", "Ga", "N", "Ga", "N"], "positions_A": [[0.002, 1.843, 1.249], [0.035, 1.859, 3.149], [1.595, 0.919, 3.74], [1.587, 0.917, 0.689], [0.009, 1.837, 6.282], [0.005, 1.837, 8.232], [1.599, 0.921, 8.857], [1.63, 0.937, 5.644], [-1.587, 4.59, 1.25], [-1.589, 4.592, 3.159], [-0.006, 3.673, 3.75], [-0.04, 3.649, 0.618], [-1.595, 4.594, 6.281], [-1.628, 4.577, 8.242], [-0.006, 3.677, 8.856], [-0.002, 3.675, 5.64], [3.177, 1.837, 1.248], [3.146, 1.857, 3.139], [4.768, 0.926, 3.758], [4.774, 0.96, 0.678], [3.175, 1.843, 6.285], [3.176, 1.881, 8.193], [4.764, 0.926, 8.846], [4.737, 0.938, 5.713], [1.583, 4.586, 1.246], [1.589, 4.553, 3.199], [3.188, 3.668, 3.746], [3.218, 3.654, 0.675], [1.597, 4.583, 6.292], [1.626, 4.571, 8.26], [3.186, 3.667, 8.848], [3.185, 3.631, 5.645], [0.004, 1.838, 11.38], [0.037, 1.858, 13.27], [1.587, 0.919, 13.871], [1.595, 0.917, 10.826], [-1.595, 4.591, 11.384], [-1.592, 4.593, 13.292], [-0.006, 3.668, 13.876], [-0.037, 3.655, 10.811], [3.18, 1.843, 11.383], [3.147, 1.859, 13.28], [4.778, 0.926, 13.891], [4.771, 0.961, 10.811], [1.598, 4.588, 11.378], [1.593, 4.553, 13.33], [3.189, 3.673, 13.88], [3.223, 3.65, 10.753], [0.007, 1.844, 16.416], [0.005, 1.881, 18.324], [1.584, 0.921, 18.982], [1.553, 0.937, 15.776], [-0.001, 1.844, 21.561], [-0.001, 1.84, 23.52], [1.586, 0.919, 24.165], [1.589, 0.919, 20.941], [-1.587, 4.593, 16.411], [-1.555, 4.574, 18.377], [0.0, 3.669, 18.974], [-0.004, 3.631, 15.773], [-1.582, 4.589, 21.563], [-1.586, 4.592, 23.528], [0.001, 3.671, 24.169], [-0.0, 3.672, 20.88], [3.174, 1.839, 16.412], [3.179, 1.839, 18.363], [4.781, 0.922, 18.971], [4.809, 0.939, 15.842], [3.183, 1.835, 21.572], [3.183, 1.834, 23.537], [4.778, 0.918, 24.168], [4.775, 0.92, 20.933], [1.586, 4.583, 16.416], [1.557, 4.57, 18.38], [3.183, 3.677, 18.99], [3.185, 3.675, 15.767], [1.582, 4.591, 21.56], [1.586, 4.593, 23.526], [3.181, 3.677, 24.157], [3.183, 3.674, 20.949], [0.001, 1.84, 26.748], [0.002, 1.879, 28.658], [1.583, 0.92, 29.319], [1.552, 0.937, 26.135], [-1.587, 4.593, 26.749], [-1.554, 4.575, 28.711], [-0.004, 3.666, 29.312], [0.001, 3.633, 26.132], [3.181, 1.835, 26.738], [3.18, 1.835, 28.691], [4.78, 0.926, 29.316], [4.811, 0.936, 26.139], [1.587, 4.592, 26.756], [1.555, 4.573, 28.724], [3.187, 3.675, 29.322], [3.181, 3.678, 26.117]]}, "run_times": ["r²SCAN+rVV10 relaxation of a strained layer in VASP, 2 runs (32 atoms): 1,066 to 1,412 s each on 16 vCPUs (AMD EPYC, Intel Xeon).", "r²SCAN and HSE06 levels of a strained layer in VASP, 2 runs (32 atoms): 1,725 to 2,691 s each on 16 vCPUs (Intel Xeon).", "r²SCAN levels of a strained layer, without and with spin–orbit coupling, in VASP, 2 runs (32 atoms): 636 to 847 s each on 16 vCPUs (Intel Xeon).", "r²SCAN relaxation of the superlattice in VASP, 2 runs (96 atoms): 1,055 to 2,221 s each on 60 vCPUs (AMD EPYC, Intel Xeon)."]}